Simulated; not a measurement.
{"formula": "BaCuScS3", "space_group": "Cmcm", "property": "band gap under pressure", "method": {"name": "r²SCAN, from cells of slightly less and more volume with the shape and atoms relaxed, at 0 K", "program": "dft", "known_error": "In our tests of r²SCAN on nine mostly stiff crystals without moments, the gap's dE/d ln V was on average 1.0 eV from the measured one and its dE/dP 7 meV per GPa, though a soft crystal's error per GPa can be many times that."}, "notes": ["The remaining notes are on the crystal's structure and ground state.", "r²SCAN puts Cu's and Ag's filled d levels too high, so such a compound's gap is typically 0.6 to 1.1 eV too narrow, and can close."], "caution": "Some of these results are doubtful; see the notes after them.", "structure": {"cell": {"a": 3.894, "b": 13.446, "c": 9.805}, "sites": [["Ba", "4c", 0, 0.256, 0.25], ["Cu", "4c", 0, 0.5328, 0.25], ["Sc", "4a", 0, 0, 0], ["S", "4c", 0, 0.9375, 0.25], ["S", "8f", 0, 0.3732, 0.5545]], "relaxed_in": "r²SCAN", "starting_structure": "a calculated one from the Open Quantum Materials Database"}, "values": {"gap_slope_with_pressure_meV_per_GPa": -12.4, "gap_slope_with_log_volume_eV": 0.8, "least_direct_gap_slope_with_log_volume_eV": 0.07, "hydrostatic_bulk_modulus_GPa": 64.7}, "ground_state": {"method": "r²SCAN", "program": "dft", "energy_above_hull_meV_per_atom": 0, "band_gap_eV": 1.06, "magnetic_order": "none"}, "notes_on_the_results": {"notes": ["With 2% less and more volume (steps of 0.02 in ln V), and the shape and atoms relaxed, the pressure changes by +1.35 and −1.24 GPa, which is a bulk modulus of 64.7 GPa. Each 1% of volume changes a by 0.29%, b by 0.40% and c by 0.31%.", "The r²SCAN gap changes by −17 meV when squeezed and by +15 meV when stretched, so dE/d ln V is 0.80 eV and dE/dP is −12.4 meV per GPa.", "The least direct gap changes by −2 meV when squeezed and by +1 meV when stretched, so its dE/d ln V is 0.07 eV and its dE/dP is −1.1 meV per GPa.", "A slope of under 1 eV in the volume is within the method's error, so even its sign is unsure.", "The remaining notes are on the crystal's structure and ground state.", "The crystal's relaxation began in space group Pnma with 24 atoms in the primitive cell, and ended within 0.03 Å of the higher symmetry of space group Cmcm."]}, "run_times": {"this_property": ["r²SCAN relaxation in a fixed cell, 6 runs (12 atoms, 160 k-points): from 7 s (1 step) to 24 s (4 steps) on 16 vCPUs (Intel Xeon), summing to 87 s.", "r²SCAN single point with band energies, 3 runs (12 atoms, 48 k-points, bands at 28 k-points): 17 s each on 4 vCPUs (Intel Xeon), summing to 51 s.", "Together these used 27 vCPU-minutes."]}}